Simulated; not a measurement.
{"formula": "La3CoGe2", "space_group": "Pnma", "property": "orbital make-up of the electronic states", "method": {"name": "r²SCAN, with Löwdin's projections of the states", "program": "our DFT code", "known_error": "In our tests on 61 crystals, our DFT code and VASP agreed within 0.05 eV on a centre and 1 point on a share nine times in ten, but another choice of orbitals often changes a share by 10 to 60% of itself, and typically moves a centre by 0.1 eV, or by 0.3 for an early metal's d and 0.7 for a metal's p."}, "notes": ["Our DFT code projects the states on free atoms' orbitals, made orthogonal by Löwdin's method, and our own script averages over energy, so counts and shares are approximate.", "A shell's centre is the mean energy of the middle 80% of its filled states, over all its element's atoms, and its marks are the means around their 10% and 90% points. Its count includes its share of the bonds, so a formally empty shell has one too.", "Energies are from the Fermi level, and states are counted down to −12 eV, or −17 for La 5d, Ge 4s and Ge 4p. A shell may have gaps between its marks, so its centre is a mean and needn't be a level. Weight in a distant band can pull a mark far out, and the centre too.", "Densities of states are of both spins, and are converged to about 5%, except beside narrow peaks and in dips. Those at the Fermi level are averaged over about 0.1 eV, so beside a steep edge they take in its tail.", "The rest of the states lies in shells that aren't named, such as most elements' outer s, or in no orbital, as between the atoms. Most metals' empty p shells aren't projected on, so their neighbours' counts and shares take in part of that weight.", "The d shell of La is wide enough to take in part of the neighbours' states, so its weight in the filled states and at the Fermi level can be too high.", "The f shell of La is empty in the free atom, so its count is mixed in from other states, and its weight in the filled states and at the Fermi level depends much on the projection.", "The remaining notes are on the crystal's structure and ground state.", "r²SCAN puts the magnetic metals Cr, Fe and Co too low in energy beside many of their compounds, so one that has been made can seem unstable, most of all where that element is among its competing phases.", "r²SCAN can give a metal moments that are too large, or that the real one lacks, and can choose the wrong order."], "caution": "The crystal's structure or ground state is in some doubt; see the notes after the results.", "structure": {"cell": {"a": 12.225, "b": 4.359, "c": 11.809}, "sites": [["La", "4c", 0.0569, 0.25, 0.1304], ["La", "4c", 0.2224, 0.25, 0.7995], ["La", "4c", 0.3809, 0.25, 0.057], ["Co", "4c", 0.133, 0.25, 0.37], ["Ge", "4c", 0.3027, 0.25, 0.4927], ["Ge", "4c", 0.4751, 0.25, 0.8162]], "relaxed_in": "r²SCAN", "starting_structure": "a calculated one from the Alexandria database"}, "values": {"filled_shells": {"La 5d": {"electrons_per_atom": 2.1, "centre_eV": -1.9, "lower_mark_eV": -6.1, "upper_mark_eV": -0.5}, "La 4f": {"electrons_per_atom": 0.2, "centre_eV": -1.35, "lower_mark_eV": -3.8, "upper_mark_eV": -0.4}, "Co 3d": {"electrons_per_atom": 7.8, "centre_eV": -1.87, "lower_mark_eV": -2.9, "upper_mark_eV": -0.7}, "Ge 4s": {"electrons_per_atom": 1.4, "centre_eV": -8.09, "lower_mark_eV": -8.5, "upper_mark_eV": -6.8}, "Ge 4p": {"electrons_per_atom": 3.0, "centre_eV": -1.9, "lower_mark_eV": -3.4, "upper_mark_eV": -0.7}}, "states_at_the_fermi_level_per_eV_per_atom": 0.42, "mean_states_per_eV_per_atom_in_ranges_from_the_fermi_level": {"−1.5 to 0 eV": 0.97, "−0.3 to 0 eV": 0.37, "0 to 0.3 eV": 0.76, "0 to 1.5 eV": 0.9}, "shares_at_the_fermi_level_percent": {"La 5d": 51, "Co 3d": 20, "Ge 4p": 14, "La 4f": 6, "Ge 4s": 1, "the rest": 8}, "states_at_the_fermi_level_per_eV_per_atom_of_its_element": {"La 5d": 0.43, "La 4f": 0.052, "Co 3d": 0.51, "Ge 4s": 0.007, "Ge 4p": 0.18}}, "ground_state": {"method": "r²SCAN", "program": "our DFT code", "energy_above_hull_meV_per_atom": 62, "magnetic_order": "ferrimagnetic", "kind_of_order_is_decided_in_this_method": false}, "notes_on_the_results": {"notes": ["Within 1.5 eV of the Fermi level the density of states, per eV and atom and averaged over about 0.1 eV, is highest (1.49) at −0.85 eV. Within 1.5 eV of the Fermi level it is lowest (0.32) at −0.10 eV.", "The remaining notes are on the crystal's structure and ground state.", "The magnetic order is undecided, since the lowest states are too close to rank with confidence."]}, "run_times": {"this_property": ["Our DFT code, r²SCAN single point with density of states (24 atoms, 72 k-points, 540-point k-mesh for the density of states, spin-polarised): 12 min on 16 vCPUs (Intel Xeon)."]}}